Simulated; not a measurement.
{"formula": "Ca2Ir2InGa3", "space_group": "Cm", "property": "Bader charges", "method": {"name": "r²SCAN, with Bader's analysis of the density", "program": "our DFT code", "known_error": "In our tests on over 100 crystals, our DFT code's and VASP's mean charges of an element differed by 0.01 e in the median, and by about 0.3 e at most, in perchlorates, where our DFT code's match a calculation with all the electrons."}, "notes": ["A Bader charge is not an oxidation state: in a salt it's usually smaller, and in an alloy it also counts how the atoms share the space.", "Our own script averages the atoms' charges, and gives any maximum of the density on a bond between two like atoms of a non-metal or metalloid to those atoms.", "Electrons between the atoms, as in an electride, count as an atom's unless the density has a maximum there.", "The values leave out spin–orbit coupling."], "values": {"mean_charges_e": {"Ca": 1.39, "Ir": -1.62, "In": 0.11, "Ga": 0.11}, "mean_basin_volumes_Å3": {"Ca": 13.8, "Ir": 26.4, "In": 23.5, "Ga": 18.8}}, "structure": {"cell": {"a": 10.496, "b": 4.152, "c": 7.359, "beta": 90.33}, "sites": [["Ca", "2a", 0, 0, 0], ["Ca", "2a", 0.1287, 0, 0.5246], ["Ir", "2a", 0.2741, 0, 0.0138], ["Ir", "2a", 0.8445, 0, 0.534], ["In", "2a", 0.4234, 0, 0.3177], ["Ga", "2a", 0.3987, 0, 0.717], ["Ga", "2a", 0.7193, 0, 0.8293], ["Ga", "2a", 0.7249, 0, 0.2182]], "relaxed_in": "r²SCAN", "starting_structure": "a calculated one from the Open Quantum Materials Database"}, "ground_state": {"method": "r²SCAN", "program": "our DFT code", "energy_above_hull_meV_per_atom": 41, "magnetic_order": "none"}, "run_times": {"this_property": ["Our DFT code, r²SCAN single point with Bader charges (8 atoms, 576 k-points): 21 s on 16 vCPUs (AMD EPYC)."]}}